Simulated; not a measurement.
{"formula": "Sn2IF3", "space_group": "Cmcm", "property": "lattice thermal conductivity", "of": {"temperature_K": 300}, "method": {"name": "harmonic phonons by finite displacements in r²SCAN", "program": "Our DFT code for the forces and phonopy 4.13 for the interpolation, with our own scripts for the force constants and sums", "known_error": "In our tests of r²SCAN, 11 of 136 crystals with a measured structure had an imaginary mode, and in 7 crystals whose lowest mode was at 20i to 73i cm⁻¹, VASP's lay within 9 cm⁻¹ of it."}, "notes": ["The values leave out spin–orbit coupling.", "The remaining notes are on the crystal's structure and ground state.", "The gap of a halide in r²SCAN is typically 25 to 35% too narrow, by our tests.", "With spin–orbit coupling a gap in r²SCAN is usually too narrow, so it needn't be nearer the real one than the gap without."], "caution": "Some of these results are doubtful; see the notes after them.", "values": {"conductivity_W_per_m_K": null}, "structure": {"cell": {"a": 4.311, "b": 14.168, "c": 9.055}, "sites": [["Sn", "8f", 0, 0.1416, 0.0382], ["I", "4c", 0, 0.4987, 0.25], ["F", "4c", 0, 0.2077, 0.25], ["F", "8f", 0, 0.2902, 0.5399]], "relaxed_in": "r²SCAN", "starting_structure": "a calculated one from the Materials Project"}, "ground_state": {"method": "r²SCAN", "program": "our DFT code", "energy_above_hull_meV_per_atom": 0, "magnetic_order": "none"}, "notes_on_the_results": {"notes": ["No conductivity was calculated, since the Boltzmann equation needs every phonon to be real.", "There are imaginary modes at 4 of the 6 wavevectors that were calculated. The lowest calculated mode is 40i cm⁻¹ at Γ. It has 43% of its kinetic energy on Sn, 39% on I and 18% on F, and moves the atoms mostly along a. F moves furthest. So the crystal would distort at 0 K, unless zero-point motion prevents it. Heat can make such a structure stable, which harmonic phonons can't show."]}, "run_times": {"this_property": ["Our DFT code, r²SCAN single point, 15 runs (12 atoms, 80 k-points): 19 to 34 s each on 4 vCPUs (AMD EPYC), summing to 7.5 min.", "Our DFT code, r²SCAN single point, 38 runs (24 atoms, 40 k-points): 15 to 33 s each on 16 vCPUs (AMD EPYC), summing to 13 min.", "Our DFT code, r²SCAN DFPT permittivity and Born charges with their ground state (12 atoms, 81 k-points, further k-points of its own for the field's response): 23 s on 16 vCPUs (AMD EPYC).", "phonopy, phonon spectrum and thermal properties from given force constants (12 atoms): 6 s on 4 vCPUs (Intel Xeon).", "phonopy, phonon density of states from given force constants (12 atoms): 2 s on 4 vCPUs (Intel Xeon).", "Together these used 4.0 vCPU-hours."]}}